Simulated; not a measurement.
{"formula": "Y4Pd15Sn", "space_group": "P4/mmm", "property": "Bader charges", "method": {"name": "r²SCAN, with Bader's analysis of the density", "program": "our DFT code", "known_error": "In our tests on over 100 crystals, our DFT code's and VASP's mean charges of an element differed by 0.01 e in the median, and by about 0.3 e at most, in perchlorates, where our DFT code's match a calculation with all the electrons."}, "notes": ["Sites are numbered by element in the order of the structure's list, and are given only where an element's atoms differ by 0.05 e or more.", "A Bader charge is not an oxidation state: in a salt it's usually smaller, and in an alloy it also counts how the atoms share the space.", "Our own script averages the atoms' charges, and gives any maximum of the density on a bond between two like atoms of a non-metal or metalloid to those atoms.", "Electrons between the atoms, as in an electride, count as an atom's unless the density has a maximum there.", "The values leave out spin–orbit coupling."], "structure": {"cell": {"a": 4.085, "c": 20.308}, "sites": [["Y", "2g", 0, 0, 0.1974], ["Y", "2g", 0, 0, 0.3992], ["Pd", "1c", 0.5, 0.5, 0], ["Pd", "2e", 0, 0.5, 0.5], ["Pd", "2h", 0.5, 0.5, 0.1958], ["Pd", "2h", 0.5, 0.5, 0.3985], ["Pd", "4i", 0, 0.5, 0.0945], ["Pd", "4i", 0, 0.5, 0.2977], ["Sn", "1a", 0, 0, 0]], "relaxed_in": "r²SCAN", "starting_structure": "a calculated one from the Alexandria database"}, "values": {"mean_charges_e": {"Y": 1.74, "Pd": -0.52, "Sn": 0.88}, "charges_of_unlike_sites_e": {"Pd1": -0.27, "Pd2": -0.58, "Pd3": -0.58, "Pd4": -0.59, "Pd5": -0.44, "Pd6": -0.58}, "mean_basin_volumes_Å3": {"Y": 13.2, "Pd": 18.0, "Sn": 15.6}}, "ground_state": {"method": "r²SCAN", "program": "our DFT code", "energy_above_hull_meV_per_atom": 2, "magnetic_order": "none"}, "run_times": {"this_property": ["Our DFT code, r²SCAN single point with Bader charges (20 atoms, 676 k-points): 28 s on 16 vCPUs (AMD EPYC)."]}}